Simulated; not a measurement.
{"step": "CHCHC* → CHC* + CH*", "face": "Rh(211)", "about": "Part of a network of reactions for the thermal atomic layer deposition of Rh on itself. The slab was cut from the crystal at rev-vdW-DF2's lattice (a = 3.811 Å), and is 8.4 Å thick, with its lowest 50% of atoms held. It has (111) terraces three atoms wide, between (100) steps. In rev-vdW-DF2's tests of this slab with Cl, CO and an adatom, a finer k-mesh than the energies' moved an energy of adsorption by up to 0.02 eV (1.3%), a wider cell (where the site was the same) by 0.006 eV (0.4%), and more held layers by 0.03 eV (1.7%), where the percentages are of those energies' mean size. The clean slab has no moment in rev-vdW-DF2, but r²SCAN+rVV10 has a magnetic state that is 2 meV an atom lower, which isn't used.", "method": "Plane-wave PAW DFT in our DFT code. rev-vdW-DF2 made the structures and vibrations, from starts that learned potentials proposed, and r²SCAN+rVV10, optB88-vdW and RPBE are single points on those structures. optB88-vdW is close kin to rev-vdW-DF2, so their agreement shows little, and RPBE has no dispersion, so it binds large fragments too weakly. A star marks what is adsorbed. Each fragment is alone in its cell on a clean face, where a film that grows is crowded and rough. Energies are electronic, with no zero-point energy unless they say so. The slab is Rh72, with its lowest 36 atoms held, in a cell of 1.07 nm² by 25 Å, with a dipole correction. Its k-mesh is 2×2 shifted for structures and 3×3 for energies, which are extrapolated from a Gaussian smearing of 0.2 eV. Each energy had a search for lower electronic states. rev-vdW-DF2's also tested for a magnet, and the other methods have spin only where it found one. Wavenumbers are with the slab held still, so by the reduced mass the stretch of a bond to one of its atoms is too low, by up to about half where that atom is much the lighter. Reactants and products are each at their lowest found, and apart, from runs that aren't among those timed here. Atoms count as bonded within 1.22 times the sum of their covalent radii plus 0.1 Å, and hollows of different stacking aren't told apart.", "search": "The learned potential PET-MAD began 18 scans and 40 guesses with the bonds half made, and refined the lowest, which it also tried at 24 other places. Another learned potential climbed from 32 copies of the lowest tops. DFT tried 2 of the lowest paths, and a lower one may exist. Moves between sites and conformers are taken to be faster than the step. One calculator jumped between all these structures, which is the likely cause of any warning on its trajectory's energy.", "known_errors": ["Against 15 barriers of small molecules on Ru, Rh, Ir and NiAl, derived from measurements (three are those of functionals that match molecular beams, one of them RPBE), the mean absolute error was 0.41 eV (46% of the mean size) in rev-vdW-DF2, 0.50 (55%) in r²SCAN+rVV10, 0.35 (39%) in optB88-vdW and 0.16 (18%) in RPBE. On average rev-vdW-DF2 put the 7 from the gas 0.56 eV (77%) too low, the 5 splittings on the surface 0.29 eV (31%) too low and the 3 recombinations 0.28 eV (22%) too high. In rev-vdW-DF2, 29 differences between them of over 0.2 eV (0.87 on average) were 58% off, and 86% had the right sign. So rev-vdW-DF2 missed our pass mark (0.2 eV and 25%, with differences under 50% off and 85% right in sign). RPBE met it. Trends between faces are barely tested. No measured case had a halogen, a precursor or a large ligand, or was on Mo or a silicide.", "A random 162 steps were searched again on PET-MAD alone, about three times as hard and from another seed. In rev-vdW-DF2 its top was over 0.1 eV lower (about 14% of a typical barrier) in 24, and that much higher in 11. Only 10 of the lower ones were converged saddles that lead to the products, and those were at most 0.5 eV lower.", "As a test of the program alone, VASP made r²SCAN+rVV10 single points on the same structures for 1099 steps of smaller fragments without spin. Its barriers differed from our DFT code's by a mean 0.004 eV (0.6% of their mean size), and by at most 0.03."], "outcome": "The top is a saddle that was converged on DFT's forces, with a negative curvature along its mode. DFT relaxations from its two sides gave the structures before and after it. Those could stop at 0.05 eV/Å, so either may be a shelf and no true minimum.", "top_above_the_reactants_eV": {"rev-vdW-DF2": 1.21, "r²SCAN+rVV10": 1.26, "optB88-vdW": 1.28, "RPBE": 1.25, "range": "0.07 eV, 6% of their mean size (0.07 eV without RPBE)"}, "reaction_energy_eV": {"rev-vdW-DF2": -0.37, "r²SCAN+rVV10": -0.51, "optB88-vdW": -0.24, "RPBE": -0.22, "range": "0.29 eV, 87% of their mean size (0.27 eV without RPBE)", "signs": "agree"}, "rates": {"about": "By transition-state theory, at kT/h over the highest in free energy of the top and the two sides, with no tunnelling, diffusion or count of equivalent paths. Where two fragments meet, a constant is per site, and is to be multiplied by both coverages. The adsorbate's atoms vibrate harmonically on a rigid slab, with imaginary modes and those under 50 cm⁻¹ raised to that, which understates the entropy of what is loosely bound.", "°C": [200, 300, 400], "forward": {"rev-vdW-DF2_zero_point_change_to_the_top_eV": -0.08, "rev-vdW-DF2_prefactor_over_the_top_at_300_°C_per_s": "7.1e+12", "log10_rate_constant_per_s": {"rev-vdW-DF2": [0.7, 2.9, 4.4], "r²SCAN+rVV10": [0.2, 2.5, 4.1], "optB88-vdW": [0.0, 2.3, 3.9], "RPBE": [0.3, 2.5, 4.1], "range": [0.7, 0.6, 0.5], "range_without_RPBE": [0.7, 0.6, 0.5]}}, "backward": {"rev-vdW-DF2_zero_point_change_to_the_top_eV": 0.02, "rev-vdW-DF2_prefactor_over_the_top_at_300_°C_per_s": "5.1e+12", "log10_rate_constant_per_s": {"rev-vdW-DF2": [-4.4, -1.4, 0.7], "r²SCAN+rVV10": [-6.3, -3.0, -0.7], "optB88-vdW": [-3.8, -0.9, 1.1], "RPBE": [-3.2, -0.4, 1.5], "range": [3.1, 2.6, 2.2], "range_without_RPBE": [2.5, 2.1, 1.8]}}}, "in_rev-vdW-DF2": {"apart": {"CHCHC*": "C to 3 Rh; C to 1 Rh; C to 2 Rh", "CH*": "C to 4 Rh", "CHC*": "C to 3 Rh; C to 2 Rh"}, "along_the_path": {"before": {"eV_against_the_top_on_the_structures_mesh": -1.23, "parting_C2–C4_Å": 1.42, "bonded": "C to 3 Rh; C to 1 Rh; C to 2 Rh"}, "top": {"eV_against_the_top_on_the_structures_mesh": 0.0, "parting_C2–C4_Å": 1.7, "bonded": "C to 3 Rh (×2); C to 2 Rh"}, "after": {"eV_against_the_top_on_the_structures_mesh": -0.9, "parting_C2–C4_Å": 2.67, "bonded": "C to 3 Rh (×2); C to 2 Rh"}}, "at_the_top": {"bonds_to_the_slab_Å": {"C1–Rh(s)": [2.01, 2.01, 2.12], "C2–Rh(s)": [2.18, 2.18], "C4–Rh(s)": [1.96, 1.96, 2.28]}, "own_bonds_Å": {"C1–C2": 1.46, "C2–H3": 1.1, "C2–C4": 1.7, "C4–H5": 1.1}, "bader_charge_e": -0.65, "bader_charges_e": {"C1": -0.3, "C2": -0.2, "H3": 0.09, "C4": -0.32, "H5": 0.09}, "work_function_eV": {"clean": 5.15, "with_it": 4.86}, "d_band_centre_of_the_bonded_atoms_when_clean_eV": -1.78, "largest_move_of_a_slab_atom_Å": 0.33, "wavenumbers_cm-1": "270i 265 322 431 440 540 583 592 740 790 865 1050 1112 2984 3021", "structure_Å": "C1 0.00 0.00 0.07; C2 -0.66 -0.81 1.09; H3 -0.47 -0.57 2.14; C4 -1.74 -2.13 1.04; H5 -2.00 -2.46 2.05; Rh(s) -1.09 0.84 -1.39; Rh(s) 1.04 -0.90 -1.39; Rh(s) 1.29 1.58 -0.49; Rh(s) -2.61 -0.63 0.12; Rh(s) -0.10 -2.68 0.12; Rh(s) -2.75 -3.37 -0.58"}}, "run_times": ["a search for a fragment's poses with the learned potential PET-MAD (77 atoms): 354 s on 16 vCPUs (AMD EPYC).", "a search for a step's saddles with the learned potential PET-MAD (77 atoms): 926 s on 16 vCPUs (Intel Xeon).", "rev-vdW-DF2 search for a saddle and its ends in our DFT code, with the learned potential PET-MAD choosing the steps (77 atoms): 641 s on 16 vCPUs (AMD EPYC).", "rev-vdW-DF2 relaxation of a slab in our DFT code (72 atoms): 34 s on 16 vCPUs (AMD EPYC).", "rev-vdW-DF2 single point on a slab in our DFT code, with a search for lower electronic states, 3 runs (72 to 77 atoms): 25 to 363 s each on 16 vCPUs (AMD EPYC).", "r²SCAN+rVV10 single point on a slab in our DFT code, with a search for lower electronic states, 2 runs (72 to 77 atoms): 122 to 191 s each on 16 vCPUs (AMD EPYC).", "optB88-vdW single point on a slab in our DFT code, with a search for lower electronic states, 2 runs (72 to 77 atoms): 38 to 67 s each on 16 vCPUs (AMD EPYC).", "RPBE single point on a slab in our DFT code, with a search for lower electronic states, 2 runs (72 to 77 atoms): 29 to 156 s each on 16 vCPUs (AMD EPYC, Intel Xeon).", "searches for saddles and their ends with a learned potential, and not DFT (77 atoms): 17 s on one shared H100.", "rev-vdW-DF2 force constants of an adsorbate by finite differences in our DFT code (77 atoms): 530 s on 16 vCPUs (AMD EPYC)."]}